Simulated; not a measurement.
{"formula": "Ca3Rh4In4", "space_group": "I-43m", "property": "plasma frequency and Fermi velocity", "method": {"name": "r²SCAN", "program": "The DFT code and BoltzTraP2 26.3.1", "known_error": "In our tests on 28 metals, its plasma frequencies missed the measured ones by 13% in the median and were mostly too high, most of all in the magnets Fe and FeSn, at 1.7 and 2.6 times the measured."}, "notes": ["BoltzTraP2 interpolated the bands from 220 irreducible k-points. The sums over the Fermi surface are at 300 K, without spin–orbit coupling. The plasma frequency is Drude's, unscreened. All electrons are taken to have one mean free path λ, which isn't calculated. Correlations that make electrons heavier are left out."], "structure": {"cell": {"a": 8.008}, "sites": [["Ca", "6b", 0, 0.5, 0.5], ["Rh", "8c", 0.1203, 0.1203, 0.1203], ["In", "8c", 0.3032, 0.3032, 0.3032]], "relaxed_in": "r²SCAN", "starting_structure": "a calculated one from the Alexandria database"}, "values": {"plasma_frequency_eV": 2.0, "rms_fermi_velocity_1e5_m_per_s": 2.93, "resistivity_times_mean_free_path_1e-16_ohm_m2": 39.5}, "ground_state": {"method": "r²SCAN", "program": "dft", "energy_above_hull_meV_per_atom": 67, "magnetic_order": "none"}, "notes_on_the_results": {"notes": ["On their own k-mesh, these sums have 0.41 states per eV and atom at the Fermi level."]}, "run_times": {"this_property": ["r²SCAN single point with band energies, 2 runs (11 atoms, 6×6×6 k-mesh): 27 s (bands at 20 k-points) and 41 s (bands at 47 k-points) on 4 vCPUs (Intel Xeon).", "r²SCAN single point with band energies, 5 runs (11 atoms, 6×6×6 k-mesh): from 14 s (bands at 220 k-points) to 70 s (bands at 320 k-points) on 16 vCPUs, summing to 3.5 min.", "BoltzTraP2, band interpolation and Boltzmann transport, 4 runs (11 atoms, 5 bands): from 2 s (84 irreducible k-points) to 4 s (220 irreducible k-points) on 4 vCPUs (AMD EPYC), summing to 12 s.", "Together these used 62 vCPU-minutes."]}}